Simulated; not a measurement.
{"formula": "Sr2PdIn8", "space_group": "P4/mmm", "property": "Bader charges", "method": {"name": "r²SCAN, with Bader's analysis of the density", "program": "our DFT code", "known_error": "In our tests on over 100 crystals, our DFT code's and VASP's mean charges of an element differed by 0.01 e in the median, and by about 0.3 e at most, in perchlorates, where our DFT code's match a calculation with all the electrons."}, "notes": ["Sites are numbered by element in the order of the structure's list, and are given only where an element's atoms differ by 0.05 e or more.", "A Bader charge is not an oxidation state: in a salt it's usually smaller, and in an alloy it also counts how the atoms share the space.", "Our own script averages the atoms' charges, and gives any maximum of the density on a bond between two like atoms of a non-metal or metalloid to those atoms.", "Electrons between the atoms, as in an electride, count as an atom's unless the density has a maximum there."], "structure": {"cell": {"a": 4.789, "c": 12.494}, "sites": [["Sr", "2g", 0, 0, 0.3064], ["Pd", "1a", 0, 0, 0], ["In", "2e", 0, 0.5, 0.5], ["In", "2h", 0.5, 0.5, 0.2983], ["In", "4i", 0, 0.5, 0.1196]], "relaxed_in": "r²SCAN", "starting_structure": "a calculated one from the Alexandria database"}, "values": {"mean_charges_e": {"Sr": 1.24, "Pd": -0.89, "In": -0.2}, "charges_of_unlike_sites_e": {"In1": -0.37, "In2": -0.45, "In3": 0.02}, "mean_basin_volumes_Å3": {"Sr": 19.0, "Pd": 22.5, "In": 28.3}}, "ground_state": {"method": "r²SCAN", "program": "our DFT code", "energy_above_hull_meV_per_atom": 62, "magnetic_order": "none"}, "run_times": {"this_property": ["Our DFT code, r²SCAN single point with Bader charges (11 atoms, 324 k-points): 25 s on 4 vCPUs (AMD EPYC)."]}}